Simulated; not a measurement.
{"subject": "Segregation of N as an interstitial to the coincidence interface of Al-terminated θ-CuAl2(001) with TiN(001)", "series": ["Guests as interstitials at the coincidence interface of Al-terminated θ-CuAl2(001) with TiN(001), in which the guest changes", "N as an interstitial at the interfaces of CuAl2 (θ phase), in which the other material or the faces that meet changes"], "method": "Plane-wave PAW r²SCAN, at a cutoff of 510 eV, with no spin–orbit coupling, zero-point energy or entropy. The periodic cell has 136 sites and one guest for every 0.72 nm² of the interface, 8.5 Å from its images. Its size is fixed, and its second interface, whose atoms are held, is 15.1 Å away across the CuAl2. The learned potential PET-MAD proposed forms at the interface from 53 starts. r²SCAN relaxed 5 of those forms, mostly the likeliest to be lowest. The perfect crystal, in a cell of 96 sites, was searched likewise. Throughout, the perfect crystal included, the guest is an added atom. It may prefer another sort of site, which isn't compared here. A guest beside a vacancy wasn't tried, and a large one may lie lower there. Nor was it tried on the sites of the TiN or inside that, where it may lie lower. Relaxations ran to 0.015 eV/Å, looser than the program's default, on 5 k-points with a Gaussian smearing of 0.25 eV. Each energy is a single point on 35 k-points, at a smearing of 0.15 eV, with a search for lower electronic states, extrapolated to no smearing. In those the program solves a few k-points and interpolates to the rest, which isn't its default, and the search's trials take a coarser mesh. The other cells' meshes are about as dense. The other methods are such single points on r²SCAN's lowest structures, scaled to their own volume of CuAl2: PBEsol (480 eV, lengths × 1.0011) and RPBE (480 eV, lengths × 1.0199). Neighbours are an element's atoms up to 1.25 times as far as its nearest. A Bader charge is left out where the program warned that the basins are ill-defined. A segregation energy is a form's energy less that of the guest's lowest form in the perfect crystal, so a negative one means that the interface binds it. Whether the guest would dissolve or precipitate isn't tested.", "known_errors": "In our tests on 6 cases at interfaces, twice the area moved the lowest segregation energy by 0.04 eV on average (8% of the mean size, and at most 0.11 eV), and the change in the work of separation by 0.07 eV on average (8% of the mean size, and at most 0.18 eV). Harder searches on other potentials found a form over 0.05 eV lower, in the bulk or at the interface, in none of 20 random cases, and on the faces in 4 of 20. None of those tests had a compound wire or SiO2. An added guest in a conducting compound has many forms. ", "lab_check": "Too few measurements could be compared to pass or fail our segregation energies at interfaces. Against the only one, a loosely measured enthalpy at Al's interface with Al₂O₃, r²SCAN bound the guest too weakly, by 57% of the measured size.", "clean_interface": {"method": "r²SCAN", "surface_cells_of_wire_and_partner": [1, 4], "angle_between_their_shortest_lattice_vectors_deg": 0.0, "wire_strain_percent": 0, "partner_principal_strains_percent": [0.3, 0.3], "wire_thickness_A": 15.1, "partner_thickness_A": 8.5, "wire_atoms_in_a_full_layer": 12, "wire_atoms_added_at_the_interface": 0, "wires_outer_layers": [{"atoms": 8, "spacing_from_the_partners_first_layer_A": 2.02}, {"atoms": 4, "spacing_from_the_partners_first_layer_A": 3.23}], "pairs_across_the_interface": {"Al-N": {"shortest_A": 1.96, "within_2.3_A": {"pairs_per_nm2": 11.1, "mean_A": 1.96}}, "Al-Ti": {"shortest_A": 2.92, "within_3.37_A": {"pairs_per_nm2": 44.4, "mean_A": 2.97}}, "Cu-N": {"shortest_A": 3.82}, "Cu-Ti": {"shortest_A": 3.28, "within_3.5_A": {"pairs_per_nm2": 5.6, "mean_A": 3.28}}}, "work_of_separation_J_m2": 1.68, "work_of_adhesion_against_a_perfect_face_J_m2": 1.68, "work_of_parting_one_layer_within_the_wire_J_m2": 2.53, "found_by": "learned potentials' searches over translations and the number of the wire's formula units, with the lowest forms relaxed in r²SCAN. The orientation and termination were chosen, and the interface was kept sharp."}, "in_the_perfect_crystal": [{"form": "interstitial", "r²SCAN": {"nearest_site_of_the_clean_cell_A": 1.8, "guest_to_neighbours_A": {"Al": [1.89, 1.89, 1.89, 1.89]}, "guest_Voronoi_volume_A3": 10.2, "largest_move_of_the_host_A": 0.15}}], "at_the_interface": [{"form": "interstitial, 0.9 Å from the plane", "such_places_per_nm2": 5.55, "r²SCAN": {"nearest_site_of_the_clean_cell_A": 1.95, "guest_to_neighbours_A": {"Al": [1.95, 1.95, 1.99, 1.99], "Ti": [2.0]}, "guest_Voronoi_volume_A3": 9.5, "largest_move_of_the_host_A": 0.21, "guest_Bader_charge_e": -2.42, "segregation_energy_eV": 0.03}}, {"form": "interstitial, 1.7 Å from the plane", "such_places_per_nm2": 22.22, "r²SCAN": {"nearest_site_of_the_clean_cell_A": 1.58, "guest_to_neighbours_A": {"Al": [1.85, 1.88, 1.91], "Cu": [2.15]}, "guest_Voronoi_volume_A3": 11.8, "largest_move_of_the_host_A": 0.38, "guest_Bader_charge_e": -2.28, "segregation_energy_eV": 1.16}}, {"form": "interstitial, 2.9 Å from the plane", "such_places_per_nm2": 11.11, "r²SCAN": {"nearest_site_of_the_clean_cell_A": 1.81, "guest_to_neighbours_A": {"Al": [1.89, 1.9, 1.93, 1.95]}, "guest_Voronoi_volume_A3": 10.2, "largest_move_of_the_host_A": 0.33, "guest_Bader_charge_e": -2.46, "segregation_energy_eV": 1.43}}, {"form": "interstitial, 0.9 Å from the plane", "such_places_per_nm2": 5.55, "r²SCAN": {"nearest_site_of_the_clean_cell_A": 1.33, "guest_to_neighbours_A": {"Cu": [1.91], "Al": [2.03, 2.03, 2.04, 2.04], "Ti": [2.03]}, "guest_Voronoi_volume_A3": 8.2, "largest_move_of_the_host_A": 0.58, "guest_Bader_charge_e": -2.53, "segregation_energy_eV": 1.56}}], "lowest_form": {"segregation_energy_eV": {"r²SCAN": 0.03, "PBEsol": -0.07, "RPBE": 0.0}, "agreement": "In PBEsol the interface binds the guest. In r²SCAN and RPBE the value is within 0.05 eV of zero. They span 0.10 eV, or 143% of the largest."}, "cohesion": {"method": "The cell is parted between its two materials by 13 Å of vacuum, with a dipole correction, and relaxed. The change in the work of separation is the guest's energy on the faces less that in its lowest form at the interface (Rice and Wang's measure), so a positive one strengthens it and a negative one embrittles it. This is ideal brittle parting, with no plasticity, and it matters only as far as the guest gathers there. r²SCAN relaxed 3 of the potential's forms on the faces. The two materials stay joined at the cell's second interface.", "lab_check": "This sort missed its lab check, of the sign of a guest's effect on adhesion. With the guest in the lowest form that counted on either face, r²SCAN (in some cases r²SCAN+rVV10) had the right sign in 12 of 13 cases where it lowers a measured adhesion, and in 6 of 11 where it raises one (3 of 11 before we found values on oxides' faces unsound, and stopped counting them). With the guest kept on the wire's face those were 9 of 13 and 9 of 11. Most of the measurements are loose, and a bare face can be far more reactive than a real one.", "with_the_guest_on_the_face_of_the_wire": {"form": "added, 1.1 Å beyond the outermost plane of the face of CuAl2", "r²SCAN": {"guest_to_neighbours_A": {"Al": [1.83, 1.83, 1.88]}, "largest_move_of_the_host_A": 0.68, "guest_Bader_charge_e": -2.41, "change_in_work_function_eV": 0.34, "segregation_energy_eV": -0.08}, "change_in_work_of_separation_eV_per_guest": {"r²SCAN": -0.11, "PBEsol": -0.02, "RPBE": -0.18}, "at_this_coverage": {"r²SCAN": {"J_m2": -0.02, "percent_of_the_clean_work": -1.5}}, "agreement": "In r²SCAN and RPBE it lowers the work of separation of the interface. In PBEsol the value is within 0.05 eV of zero. They span 0.16 eV, or 89% of the largest."}, "with_the_guest_on_the_face_of_the_other_material": {"form": "added, 1.1 Å beyond the outermost plane of the face of TiN", "r²SCAN": {"guest_to_neighbours_A": {"N": [1.4]}, "largest_move_of_the_host_A": 0.14, "guest_Bader_charge_e": -0.8, "change_in_work_function_eV": 0.57, "segregation_energy_eV": 2.47}, "change_in_work_of_separation_eV_per_guest": {"r²SCAN": 2.44, "PBEsol": 2.22, "RPBE": 2.02}, "at_this_coverage": {"r²SCAN": {"J_m2": 0.54, "percent_of_the_clean_work": 32.3}}, "agreement": "The methods agree on the sign. In r²SCAN, PBEsol and RPBE it raises the work of this parting, which isn't the easiest. They span 0.42 eV, or 17% of the largest."}}, "structure": {"about": "The lowest form at the interface, relaxed in r²SCAN, in Å, from the guest outwards. The interface is normal to z.", "cell": [[6.001, 6.001, 0.0], [-6.001, 6.001, 0.0], [0.0, 0.0, 23.593]], "atoms": "N 0.00 0.00 0.00; Al 1.37 -1.37 -0.16; Al -1.38 1.37 -0.16; Al -1.41 -1.40 -0.15; Al 1.40 1.41 -0.15; Ti 0.00 0.00 2.00; N 1.50 -1.50 1.82; N -1.50 1.50 1.82; N -1.51 -1.50 1.83; N 1.50 1.51 1.83; Al -0.96 -0.96 -2.82; Al 0.96 0.96 -2.83; Cu 0.01 3.02 -1.38; Cu 3.02 0.01 -1.38; Cu -3.02 -0.01 -1.38; Cu -0.01 -3.02 -1.38; Ti 0.00 -3.00 1.94; Ti 3.00 0.01 1.94; Ti -3.00 0.00 1.94; Ti 0.00 3.00 1.94; Al -2.04 2.05 -2.74; Al 2.05 -2.05 -2.74; N 0.00 0.00 4.03; Ti -1.50 -1.50 3.98; Ti 1.51 -1.50 3.98; Ti -1.51 1.51 3.98; Ti 1.51 1.51 3.98; Ti 3.00 -3.00 1.95; Ti -3.00 -2.99 1.95; Al 4.41 -1.59 -0.15; Al 1.59 -4.41 -0.15; Al 4.52 1.48 -0.15; Al 1.42 4.58 -0.16; Cu -3.01 0.00 -3.88; Cu 0.00 3.01 -3.88; Cu 0.01 -3.02 -3.89; Cu 3.02 0.00 -3.89; N 0.00 -3.00 3.99; N -3.00 0.00 3.99; N 3.00 0.00 3.99; N 0.00 3.01 3.99; N 1.50 -4.49 1.81; N 4.50 -1.50 1.81; N -4.50 -1.50 1.81; N -1.50 -4.50 1.81; Al -3.95 -2.05 -2.77; Al -2.05 -3.95 -2.78; Al -0.95 0.96 -5.10; Al 0.96 -0.96 -5.11; N -3.00 -3.00 3.97; N 3.00 -3.00 3.98; Al -0.94 5.05 -2.76; Al -5.06 0.94 -2.76; Al -2.05 -2.05 -5.12; Al 2.05 2.05 -5.12; Ti 0.01 0.00 6.09; Ti 1.50 -4.49 3.95; Ti -1.50 -4.50 3.95; Ti 4.50 -1.50 3.95; Ti -4.50 -1.49 3.95; Ti 0.00 -5.99 1.93; N -1.50 -1.50 6.13; N 1.51 -1.50 6.13; N -1.50 1.51 6.13; N 1.50 1.50 6.13; Al -3.95 2.05 -5.09; Al -2.04 3.96 -5.10; Ti -3.00 0.00 6.10; Ti 0.00 3.01 6.10; Ti 0.00 -3.00 6.10; Ti 3.01 0.00 6.10; Cu -3.00 0.01 -6.30; Cu 0.00 3.00 -6.30; Cu 0.01 -3.00 -6.30; Cu 3.00 0.00 -6.30; N 0.00 -6.00 3.97; Al -5.04 -0.96 -5.11; Al -0.95 -5.05 -5.12; Ti -2.99 -3.00 6.08; Ti 3.00 -3.00 6.09; Al -0.96 -0.96 -7.51; Al 0.97 0.97 -7.51; N -1.50 -4.49 6.12; N -4.50 -1.50 6.12; N 1.50 -4.50 6.12; N 4.51 -1.49 6.12; Al -2.03 2.04 -7.51; Al 2.04 -2.03 -7.51; N 0.01 0.01 8.16; Ti -1.49 -1.48 8.20; Ti 1.50 1.50 8.20; Ti -1.50 1.52 8.20; Ti 1.51 -1.50 8.20; Ti 0.00 -6.00 6.09; N -2.99 0.01 8.19; N 0.01 -2.99 8.19; N 0.01 3.01 8.19; N 3.01 0.01 8.19; Al -3.96 -2.03 -7.51; Al -2.03 -3.96 -7.52; Al -0.96 5.04 -7.51; Al -5.03 0.97 -7.51; N -2.99 -2.99 8.16; N -2.99 3.01 8.16; Cu -3.00 0.00 -8.70; Cu 0.01 -3.00 -8.70; Cu 0.00 3.01 -8.70; Cu 3.01 0.00 -8.70; Ti -4.49 -1.50 8.20; Ti -1.50 -4.49 8.20; Ti -4.50 1.50 8.20; Ti -1.49 4.52 8.20; Al -0.95 0.96 -9.90; Al 0.96 -0.95 -9.91; N -5.99 0.01 8.16; Al 2.05 2.05 -9.90; Al -2.04 -2.04 -9.90; Cu -2.99 0.01 10.10; Cu 0.01 -2.99 10.10; Cu 0.01 3.01 10.10; Cu 3.01 0.01 10.10; Al -3.95 2.05 -9.90; Al 3.96 -2.04 -9.91; Al -5.04 -0.95 -9.90; Al -0.95 -5.04 -9.91; Al -0.99 -0.99 11.30; Al 1.00 1.00 11.30; Cu 0.00 -2.99 -11.09; Cu -3.00 0.01 -11.09; Cu 0.01 3.01 -11.09; Cu 3.01 0.01 -11.09; Al -2.00 2.01 11.30; Al 2.01 -2.00 11.30; Al -3.99 -2.00 11.30; Al -2.00 -3.99 11.30; Al -5.00 1.00 11.30; Al -0.99 5.01 11.30"}, "run_times": ["relaxations with the learned potential PET-MAD, which propose the guest's sites, 3 runs (96 to 136 atoms): 96 to 141 s each on 16 vCPUs (AMD EPYC, Intel Xeon).", "r²SCAN relaxation, 16 runs (96 to 137 atoms): 94 to 878 s each on 8 vCPUs (AMD EPYC, Intel Xeon).", "r²SCAN single point, with a search for lower electronic states, in the DFT code, 2 runs (96 to 97 atoms): 359 to 443 s each on 8 vCPUs (AMD EPYC).", "PBEsol stresses of the perfect crystal, for its lattice, in the DFT code (6 atoms): 51 s on 16 vCPUs (AMD EPYC).", "PBEsol single point, with a search for lower electronic states, in the DFT code, 2 runs (96 to 97 atoms): 176 to 186 s each on 8 vCPUs (AMD EPYC, Intel Xeon).", "RPBE stresses of the perfect crystal, for its lattice, in the DFT code (6 atoms): 49 s on 16 vCPUs (AMD EPYC).", "RPBE single point, with a search for lower electronic states, in the DFT code, 2 runs (96 to 97 atoms): 215 to 235 s each on 8 vCPUs (AMD EPYC).", "r²SCAN single point, with a search for lower electronic states, in the DFT code, 7 runs (136 to 137 atoms): 429 to 893 s each on 16 vCPUs (AMD EPYC, Intel Xeon).", "PBEsol single point, with a search for lower electronic states, in the DFT code, 4 runs (136 to 137 atoms): 225 to 911 s each on 16 vCPUs (AMD EPYC, Intel Xeon).", "RPBE single point, with a search for lower electronic states, in the DFT code, 4 runs (136 to 137 atoms): 229 to 813 s each on 16 vCPUs (AMD EPYC, Intel Xeon).", "r²SCAN single point, with a search for lower electronic states, in the DFT code (136 atoms): 48 s on one H200.", "PBEsol single point, with a search for lower electronic states, in the DFT code (136 atoms): 27 s on one H200.", "RPBE single point, with a search for lower electronic states, in the DFT code (136 atoms): 24 s on one H200."]}